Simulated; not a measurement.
{"formula": "EuAgP", "space_group": "P6_3/mmc", "property": "magnetic ground state among collinear orders", "method": {"name": "r²SCAN", "program": "dft", "known_error": "On compounds whose moments are Eu's in our tests, it told rightly whether a magnet has a net moment or is an antiferromagnet in 40 of 65, gave a net moment to 25 of the 51 antiferromagnets, and gave moments to all 6 that have no magnetic order."}, "notes": ["The moments are spins alone, and a site's is that within a sphere whose radius is about 0.4 of its atom's shortest bond.", "The polarisation is averaged over about 0.1 eV.", "r²SCAN can make the volume of a compound of divalent Eu 5% too small.", "r²SCAN can choose the wrong magnetic order in a metal."], "caution": "Some of these results are doubtful; see the notes after them.", "values": {"magnetic_order": "ferromagnetic", "kind_of_order_is_decided_in_this_method": true, "net_moment_μB_per_formula_unit": 7.0, "magnetisation_T": 1.23, "site_moments_μB": {"Eu": 6.86, "P": -0.06}, "spin_polarisation_at_fermi_level_percent": 100, "whole_band_gap_of_the_insulating_spin_eV": 0.66, "list_of_orders": [{"order": "parallel spins", "energy_meV_per_magnetic_atom": 0}, {"order": "spins opposed in half of the Eu–Eu pairs at 4.00 Å and none at 4.38 Å", "energy_meV_per_magnetic_atom": 8.1}, {"order": "spins opposed in all of the Eu–Eu pairs at 4.00 Å and none at 4.38 Å", "energy_meV_per_magnetic_atom": 15.6}, {"order": "spins opposed in none of the Eu–Eu pairs at 4.00 Å and 2/3 at 4.38 Å", "energy_meV_per_magnetic_atom": 17.0}]}, "structure": {"cell": {"a": 4.375, "c": 8.008}, "sites": [["Eu", "2a", 0, 0, 0], ["Ag", "2c", "1/3", "2/3", 0.25], ["P", "2d", "1/3", "2/3", 0.75]], "relaxed_in": "r²SCAN", "starting_structure": "a measured one from the Crystallography Open Database"}, "measured": ["The measured magnetic order is ferromagnetic, from the magnetic susceptibility (Zhao et al., Journal of Materiomics, 2025).", "A real order can be non-collinear, or repeat over a longer distance than any of the few arrangements that are calculated."], "ground_state": {"method": "r²SCAN", "program": "dft", "energy_above_hull_meV_per_atom": 0}, "notes_on_the_results": {"notes": ["By their coarse meshes of k-points, the list's energies can be several meV off.", "This is the lowest state found from six collinear starts. The list's distances and energies, per Eu, are from rougher runs with fewer k-points, on the structure relaxed from parallel spins. With the full k-points, and relaxed only where that promised a gain, the best other state of short period lies 16.1 meV per Eu higher. An order that turns over less often, as with two layers up and two down, lies closer to parallel spins, at +8.6 meV per Eu with the full k-points, but isn't counted as the best other state. The list leaves out further states, from +19.2 up.", "It is a half-metal, with its gap in the minority spin. r²SCAN puts europium's filled 4f states too high, which often closes a gap, and then makes its magnetic order and spin polarisation unreliable. In that functional the crystal's electrons nearly fill whole bands, so the real one may well be a semiconductor."]}}